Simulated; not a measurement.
{"series": "Fluorite oxides with 1 Ca on cation sites and 1 anion vacancy, in a cell of 32 formula units, stress-free", "what_changes": "the host", "about": "These values are gathered from the members' own records, and the series may have further members that aren't given here. A pair of members is compared in the methods that have both. The methods disagree on it if two put it in opposite orders, each by more than any stated margin, and it's otherwise too close to tell if one is within that margin. Signs are counted likewise. A percentage is null where the mean size is within the margin. Agreement between methods doesn't show that they're right.", "quantities": [{"quantity": "the monoclinic (P2₁/c) phase's energy over the polar phase's, in meV per formula unit", "methods_and_checks": ["DFT, from structures that the learned potential PET-MAD proposed. Each semilocal functional has its own relaxations, and any other method is a single point on those of r²SCAN+rVV10. The nearest checks against measurements follow, for r²SCAN+rVV10. The tetragonal phase's energy over the monoclinic's at 0 K, against the heats of that change in hot HfO2 and ZrO2: 28% too high on 2 values (mark 30%); the change is 98% off. This missed our marks. Whether the dopants with which one lab found a high remanent polarisation (Y, La, Sr, Ba, Nd, Sm and Er) favour polar over monoclinic HfO2, at 6.25%, more than those with a low one (Al, Ga, In, Mg, Co and Ni): 42 of 42 pairs go the right way. This met our marks. The order within either group wasn't tested. Which way HfO2's phases move with more Y, Sr, Ba, Mg or Ce, against experiment: 5 of 6 go the right way. This met our marks. The wrong one is Mg's."], "members": [{"member": "Hf0.5Zr0.5O2", "r²SCAN+rVV10": -32.0, "r²SCAN": -48.5, "PBEsol": -49.1, "LDA": -36.7, "HSE06": -59.7}, {"member": "HfO2", "r²SCAN+rVV10": -38.4, "r²SCAN": -55.5, "PBEsol": -54.5, "LDA": -43.2, "HSE06": -64.5}, {"member": "ZrO2", "r²SCAN+rVV10": -28.9, "r²SCAN": -44.8, "PBEsol": -46.7, "LDA": -33.6, "HSE06": -57.9}, {"member": "Hf0.75Zr0.25O2", "r²SCAN+rVV10": -35.1, "r²SCAN": -51.8, "PBEsol": -51.4, "LDA": -39.8, "HSE06": -61.4}, {"member": "Hf0.25Zr0.75O2", "r²SCAN+rVV10": -30.5, "r²SCAN": -46.7, "PBEsol": -48.1, "LDA": -35.3, "HSE06": -59.3}], "agreement": {"margin": 2.0, "all methods": {"on_each_member's_sign": {"agree": 5, "disagree": 0}, "on_each_pair's_order": {"agree": 6, "disagree": 0, "too_close_to_tell": 4}}, "r²SCAN against r²SCAN+rVV10": {"on_each_member's_sign": {"agree": 5, "disagree": 0}, "on_each_pair's_order": {"agree": 8, "disagree": 0, "too_close_to_tell": 2}, "mean_difference": -16.5, "mean_absolute_difference_as_percent_of_the_mean_size": 50.0, "mean_absolute_difference_in_changes_between_members_as_percent_of_their_mean_size": 12.3}, "PBEsol against r²SCAN+rVV10": {"on_each_member's_sign": {"agree": 5, "disagree": 0}, "on_each_pair's_order": {"agree": 8, "disagree": 0, "too_close_to_tell": 2}, "mean_difference": -17.0, "mean_absolute_difference_as_percent_of_the_mean_size": 51.5, "mean_absolute_difference_in_changes_between_members_as_percent_of_their_mean_size": 19.9}, "LDA against r²SCAN+rVV10": {"on_each_member's_sign": {"agree": 5, "disagree": 0}, "on_each_pair's_order": {"agree": 8, "disagree": 0, "too_close_to_tell": 2}, "mean_difference": -4.74, "mean_absolute_difference_as_percent_of_the_mean_size": 14.4, "mean_absolute_difference_in_changes_between_members_as_percent_of_their_mean_size": 1.3}, "HSE06 against r²SCAN+rVV10": {"on_each_member's_sign": {"agree": 5, "disagree": 0}, "on_each_pair's_order": {"agree": 6, "disagree": 0, "too_close_to_tell": 4}, "mean_difference": -27.6, "mean_absolute_difference_as_percent_of_the_mean_size": 83.6, "mean_absolute_difference_in_changes_between_members_as_percent_of_their_mean_size": 35.2}}}, {"quantity": "the tetragonal (P4₂/nmc) phase's energy over the polar phase's, in meV per formula unit", "methods_and_checks": ["DFT, from structures that the learned potential PET-MAD proposed. Each semilocal functional has its own relaxations, and any other method is a single point on those of r²SCAN+rVV10. The nearest checks against measurements follow, for r²SCAN+rVV10. The tetragonal phase's energy over the monoclinic's at 0 K, against the heats of that change in hot HfO2 and ZrO2: 28% too high on 2 values (mark 30%); the change is 98% off. This missed our marks. Whether the dopants with which one lab found a high remanent polarisation (Y, La, Sr, Ba, Nd, Sm and Er) favour polar over monoclinic HfO2, at 6.25%, more than those with a low one (Al, Ga, In, Mg, Co and Ni): 42 of 42 pairs go the right way. This met our marks. The order within either group wasn't tested. Which way HfO2's phases move with more Y, Sr, Ba, Mg or Ce, against experiment: 5 of 6 go the right way. This met our marks. The wrong one is Mg's."], "members": [{"member": "Hf0.5Zr0.5O2", "r²SCAN+rVV10": 35.3, "r²SCAN": 39.1, "PBEsol": 33.5, "LDA": 20.0, "HSE06": 37.4}, {"member": "HfO2", "note": "Its own record lists a doubt. Of the Hf and Zr that could have eight bonds in the tetragonal cell, fewer keep them in r²SCAN (44%) than in r²SCAN+rVV10 (92%). So that cell has distorted there, and part of the difference between the functionals is one of structure.", "r²SCAN+rVV10": 57.4, "PBEsol": 53.3, "LDA": 45.5, "HSE06": 54.1}, {"member": "ZrO2", "r²SCAN+rVV10": 13.6, "r²SCAN": 18.8, "PBEsol": 13.6, "LDA": -4.3, "HSE06": 19.9}, {"member": "Hf0.75Zr0.25O2", "r²SCAN+rVV10": 45.1, "r²SCAN": 48.2, "PBEsol": 42.4, "LDA": 31.2, "HSE06": 45.1}, {"member": "Hf0.25Zr0.75O2", "r²SCAN+rVV10": 24.0, "r²SCAN": 28.4, "PBEsol": 22.9, "LDA": 7.2, "HSE06": 27.9}]}, {"quantity": "the polar phase's gap, in eV", "methods_and_checks": ["DFT, from structures that the learned potential PET-MAD proposed. Each semilocal functional has its own relaxations, and any other method is a single point on those of r²SCAN+rVV10. The gap counts a defect's level. The nearest checks against measurements follow. The HSE06 gap, against a film of Hf0.5Zr0.5O2: 6% too high on 1 value (mark 10%). This met our marks."], "members": [{"member": "Hf0.5Zr0.5O2", "r²SCAN+rVV10": 3.96, "r²SCAN": 4.04, "PBEsol": 3.56, "LDA": 3.53, "HSE06": 5.11}, {"member": "HfO2", "r²SCAN+rVV10": 4.05, "r²SCAN": 4.14, "PBEsol": 3.64, "LDA": 3.59, "HSE06": 5.21}, {"member": "ZrO2", "r²SCAN+rVV10": 3.89, "r²SCAN": 3.95, "PBEsol": 3.49, "LDA": 3.46, "HSE06": 5.02}, {"member": "Hf0.75Zr0.25O2", "r²SCAN+rVV10": 3.91, "r²SCAN": 3.99, "PBEsol": 3.53, "LDA": 3.48, "HSE06": 5.06}, {"member": "Hf0.25Zr0.75O2", "r²SCAN+rVV10": 3.9, "r²SCAN": 3.97, "PBEsol": 3.5, "LDA": 3.47, "HSE06": 5.04}], "agreement": {"margin": 0.03, "all methods": {"on_each_member's_sign": {"agree": 5, "disagree": 0}, "on_each_pair's_order": {"agree": 6, "disagree": 0, "too_close_to_tell": 4}}, "r²SCAN against r²SCAN+rVV10": {"on_each_member's_sign": {"agree": 5, "disagree": 0}, "on_each_pair's_order": {"agree": 7, "disagree": 0, "too_close_to_tell": 3}, "mean_difference": 0.076, "mean_absolute_difference_as_percent_of_the_mean_size": 1.9, "mean_absolute_difference_in_changes_between_members_as_percent_of_their_mean_size": 18.4}, "PBEsol against r²SCAN+rVV10": {"on_each_member's_sign": {"agree": 5, "disagree": 0}, "on_each_pair's_order": {"agree": 6, "disagree": 0, "too_close_to_tell": 4}, "mean_difference": -0.398, "mean_absolute_difference_as_percent_of_the_mean_size": 10.1, "mean_absolute_difference_in_changes_between_members_as_percent_of_their_mean_size": 15.8}, "LDA against r²SCAN+rVV10": {"on_each_member's_sign": {"agree": 5, "disagree": 0}, "on_each_pair's_order": {"agree": 7, "disagree": 0, "too_close_to_tell": 3}, "mean_difference": -0.436, "mean_absolute_difference_as_percent_of_the_mean_size": 11.1, "mean_absolute_difference_in_changes_between_members_as_percent_of_their_mean_size": 15.8}, "HSE06 against r²SCAN+rVV10": {"on_each_member's_sign": {"agree": 5, "disagree": 0}, "on_each_pair's_order": {"agree": 7, "disagree": 0, "too_close_to_tell": 3}, "mean_difference": 1.15, "mean_absolute_difference_as_percent_of_the_mean_size": 29.1, "mean_absolute_difference_in_changes_between_members_as_percent_of_their_mean_size": 18.4}}}, {"quantity": "the barrier to uniform reversal by the tetragonal structure, in meV per formula unit", "methods_and_checks": ["DFT, from structures that the learned potential PET-MAD proposed. Each semilocal functional has its own relaxations, and any other method is a single point on those of r²SCAN+rVV10. A barrier is its top over the starting state, so it leaves out the larger climb from any lower structure on the way. Barriers have no measured values. The nearest checks against measurements follow, for r²SCAN+rVV10. The steepest slope of a uniform reversal's energy against its polarisation, on the route where it's least, against the coercive fields along c of (111) HfO2 films with Ce, Y or Zr: 7.7 times as large on 5 values (mark 50%). This missed our marks. Films switch by nuclei and moving walls."], "members": [{"member": "Hf0.5Zr0.5O2", "r²SCAN+rVV10": 48.4, "r²SCAN": 48.1, "PBEsol": 46.2, "LDA": 42.7, "HSE06": 46.1}, {"member": "HfO2", "r²SCAN+rVV10": 65.6, "r²SCAN": 69.9, "PBEsol": 61.1, "LDA": 59.0, "HSE06": 60.1}, {"member": "ZrO2", "r²SCAN+rVV10": 31.4, "r²SCAN": 31.0, "PBEsol": 30.8, "LDA": 27.3, "HSE06": 30.3}, {"member": "Hf0.75Zr0.25O2", "r²SCAN+rVV10": 57.4, "r²SCAN": 57.0, "PBEsol": 54.1, "LDA": 51.0, "HSE06": 53.5}, {"member": "Hf0.25Zr0.75O2", "r²SCAN+rVV10": 38.2, "r²SCAN": 38.1, "PBEsol": 36.9, "LDA": 33.2, "HSE06": 36.6}], "agreement": {"margin": 2.0, "all methods": {"on_each_member's_sign": {"agree": 5, "disagree": 0}, "on_each_pair's_order": {"agree": 10, "disagree": 0}}, "r²SCAN against r²SCAN+rVV10": {"on_each_member's_sign": {"agree": 5, "disagree": 0}, "on_each_pair's_order": {"agree": 10, "disagree": 0}, "mean_difference": 0.62, "mean_absolute_difference_as_percent_of_the_mean_size": 2.3, "mean_absolute_difference_in_changes_between_members_as_percent_of_their_mean_size": 11.1}, "PBEsol against r²SCAN+rVV10": {"on_each_member's_sign": {"agree": 5, "disagree": 0}, "on_each_pair's_order": {"agree": 10, "disagree": 0}, "mean_difference": -2.38, "mean_absolute_difference_as_percent_of_the_mean_size": 4.9, "mean_absolute_difference_in_changes_between_members_as_percent_of_their_mean_size": 11.2}, "LDA against r²SCAN+rVV10": {"on_each_member's_sign": {"agree": 5, "disagree": 0}, "on_each_pair's_order": {"agree": 10, "disagree": 0}, "mean_difference": -5.56, "mean_absolute_difference_as_percent_of_the_mean_size": 11.5, "mean_absolute_difference_in_changes_between_members_as_percent_of_their_mean_size": 7.3}, "HSE06 against r²SCAN+rVV10": {"on_each_member's_sign": {"agree": 5, "disagree": 0}, "on_each_pair's_order": {"agree": 10, "disagree": 0}, "mean_difference": -2.88, "mean_absolute_difference_as_percent_of_the_mean_size": 6.0, "mean_absolute_difference_in_changes_between_members_as_percent_of_their_mean_size": 12.7}}}, {"quantity": "the barrier to uniform reversal across the cation planes, in meV per formula unit", "methods_and_checks": ["DFT, from structures that the learned potential PET-MAD proposed. Each semilocal functional has its own relaxations, and any other method is a single point on those of r²SCAN+rVV10. A barrier is its top over the starting state, so it leaves out the larger climb from any lower structure on the way. Barriers have no measured values. The nearest checks against measurements follow, for r²SCAN+rVV10. The steepest slope of a uniform reversal's energy against its polarisation, on the route where it's least, against the coercive fields along c of (111) HfO2 films with Ce, Y or Zr: 7.7 times as large on 5 values (mark 50%). This missed our marks. Films switch by nuclei and moving walls."], "members": [{"member": "Hf0.5Zr0.5O2", "r²SCAN+rVV10": 149.7, "r²SCAN": 161.6, "PBEsol": 152.1, "LDA": 149.7, "HSE06": 179.5}, {"member": "HfO2", "r²SCAN+rVV10": 165.7, "r²SCAN": 178.0, "PBEsol": 167.4, "LDA": 164.6, "HSE06": 195.1}, {"member": "ZrO2", "r²SCAN+rVV10": 131.4, "r²SCAN": 143.1, "PBEsol": 135.8, "LDA": 133.3, "HSE06": 163.3}, {"member": "Hf0.75Zr0.25O2", "r²SCAN+rVV10": 155.9, "r²SCAN": 167.7, "PBEsol": 158.3, "LDA": 155.7, "HSE06": 186.1}, {"member": "Hf0.25Zr0.75O2", "r²SCAN+rVV10": 138.6, "r²SCAN": 150.2, "PBEsol": 142.4, "LDA": 139.8, "HSE06": 169.9}], "agreement": {"margin": 2.0, "all methods": {"on_each_member's_sign": {"agree": 5, "disagree": 0}, "on_each_pair's_order": {"agree": 10, "disagree": 0}}, "r²SCAN against r²SCAN+rVV10": {"on_each_member's_sign": {"agree": 5, "disagree": 0}, "on_each_pair's_order": {"agree": 10, "disagree": 0}, "mean_difference": 11.9, "mean_absolute_difference_as_percent_of_the_mean_size": 8.0, "mean_absolute_difference_in_changes_between_members_as_percent_of_their_mean_size": 1.9}, "PBEsol against r²SCAN+rVV10": {"on_each_member's_sign": {"agree": 5, "disagree": 0}, "on_each_pair's_order": {"agree": 10, "disagree": 0}, "mean_difference": 2.94, "mean_absolute_difference_as_percent_of_the_mean_size": 2.0, "mean_absolute_difference_in_changes_between_members_as_percent_of_their_mean_size": 7.9}, "LDA against r²SCAN+rVV10": {"on_each_member's_sign": {"agree": 5, "disagree": 0}, "on_each_pair's_order": {"agree": 10, "disagree": 0}, "mean_difference": 0.36, "mean_absolute_difference_as_percent_of_the_mean_size": 0.6, "mean_absolute_difference_in_changes_between_members_as_percent_of_their_mean_size": 8.6}, "HSE06 against r²SCAN+rVV10": {"on_each_member's_sign": {"agree": 5, "disagree": 0}, "on_each_pair's_order": {"agree": 10, "disagree": 0}, "mean_difference": 30.5, "mean_absolute_difference_as_percent_of_the_mean_size": 20.6, "mean_absolute_difference_in_changes_between_members_as_percent_of_their_mean_size": 7.6}}}, {"quantity": "the barrier on the lowest free path found, in meV per formula unit", "methods_and_checks": ["DFT, from structures that the learned potential PET-MAD proposed. Each semilocal functional has its own relaxations, and any other method is a single point on those of r²SCAN+rVV10. A barrier is its top over the starting state, so it leaves out the larger climb from any lower structure on the way. On a free path the rows of atoms needn't reverse in step, so its barrier depends on the cell's size. The main method is r²SCAN+rVV10. The other methods have only the saddle that is highest in the main one. Barriers have no measured values. The nearest checks against measurements follow, for r²SCAN+rVV10. The steepest slope of a uniform reversal's energy against its polarisation, on the route where it's least, against the coercive fields along c of (111) HfO2 films with Ce, Y or Zr: 7.7 times as large on 5 values (mark 50%). This missed our marks. Films switch by nuclei and moving walls."], "members": [{"member": "Hf0.5Zr0.5O2", "r²SCAN+rVV10": 42.9, "r²SCAN": 43.4, "PBEsol": 41.0, "LDA": 35.8, "HSE06": 41.5}, {"member": "HfO2", "r²SCAN+rVV10": 56.2, "r²SCAN": 60.3, "PBEsol": 55.0, "LDA": 54.8, "HSE06": 65.5}, {"member": "ZrO2", "r²SCAN+rVV10": 26.0, "r²SCAN": 26.7, "PBEsol": 25.6, "LDA": 19.9, "HSE06": 26.7}, {"member": "Hf0.75Zr0.25O2", "r²SCAN+rVV10": 52.2, "PBEsol": 48.7, "LDA": 44.8, "HSE06": 48.7}, {"member": "Hf0.25Zr0.75O2", "r²SCAN+rVV10": 32.7, "r²SCAN": 33.9, "PBEsol": 31.8, "LDA": 25.0, "HSE06": 33.2}]}, {"quantity": "the polarisation that reverses by the tetragonal structure, in μC/cm²", "methods_and_checks": ["DFT, from structures that the learned potential PET-MAD proposed. Each semilocal functional has its own relaxations, and any other method is a single point on those of r²SCAN+rVV10. The nearest checks against measurements follow, for r²SCAN+rVV10. The polarisation by the tetragonal route, against spontaneous ones inferred from Y-doped HfO2 films: 12% off on 3 values (mark 20%). This met our marks. That polarisation, against √3 times the remanent one of (111) HfO2 films with Ce, Y or Zr: 2.1 times as large on 5 values (mark 20%); the changes are 46% off; 2 of 2 go the right way. This missed our marks. A remanent value counts only the part of a film that is polar and switches."], "members": [{"member": "Hf0.5Zr0.5O2", "r²SCAN+rVV10": 48.7, "r²SCAN": 47.2, "PBEsol": 49.5, "LDA": 51.4}, {"member": "HfO2", "r²SCAN+rVV10": 49.4, "r²SCAN": 47.8, "PBEsol": 49.9}, {"member": "ZrO2", "r²SCAN+rVV10": 48.4, "r²SCAN": 46.7, "PBEsol": 49.3, "LDA": 50.8}, {"member": "Hf0.75Zr0.25O2", "r²SCAN+rVV10": 49.3, "r²SCAN": 47.8, "PBEsol": 50.0, "LDA": 52.0}, {"member": "Hf0.25Zr0.75O2", "r²SCAN+rVV10": 48.6, "r²SCAN": 47.0, "PBEsol": 49.4, "LDA": 51.1}]}, {"quantity": "the polarisation that reverses across the cation planes, in μC/cm²", "methods_and_checks": ["DFT, from structures that the learned potential PET-MAD proposed. Each semilocal functional has its own relaxations, and any other method is a single point on those of r²SCAN+rVV10. The nearest checks against measurements follow, for r²SCAN+rVV10. The polarisation by the tetragonal route, against spontaneous ones inferred from Y-doped HfO2 films: 12% off on 3 values (mark 20%). This met our marks. That polarisation, against √3 times the remanent one of (111) HfO2 films with Ce, Y or Zr: 2.1 times as large on 5 values (mark 20%); the changes are 46% off; 2 of 2 go the right way. This missed our marks. A remanent value counts only the part of a film that is polar and switches."], "members": [{"member": "Hf0.5Zr0.5O2", "r²SCAN+rVV10": 66.1, "r²SCAN": 67.1, "PBEsol": 65.7, "LDA": 65.8}, {"member": "HfO2", "r²SCAN+rVV10": 66.4, "r²SCAN": 67.6, "PBEsol": 66.3, "LDA": 66.1}, {"member": "ZrO2", "r²SCAN+rVV10": 65.4, "r²SCAN": 66.6, "PBEsol": 65.2, "LDA": 65.4}, {"member": "Hf0.75Zr0.25O2", "r²SCAN+rVV10": 66.3, "r²SCAN": 67.2, "PBEsol": 65.9, "LDA": 65.9}, {"member": "Hf0.25Zr0.75O2", "r²SCAN+rVV10": 65.7, "r²SCAN": 66.7, "PBEsol": 65.4, "LDA": 65.5}], "agreement": {"margin": 0.3, "all methods": {"on_each_member's_sign": {"agree": 5, "disagree": 0}, "on_each_pair's_order": {"agree": 5, "disagree": 0, "too_close_to_tell": 5}}, "r²SCAN against r²SCAN+rVV10": {"on_each_member's_sign": {"agree": 5, "disagree": 0}, "on_each_pair's_order": {"agree": 6, "disagree": 0, "too_close_to_tell": 4}, "mean_difference": 1.06, "mean_absolute_difference_as_percent_of_the_mean_size": 1.6, "mean_absolute_difference_in_changes_between_members_as_percent_of_their_mean_size": 30.8}, "PBEsol against r²SCAN+rVV10": {"on_each_member's_sign": {"agree": 5, "disagree": 0}, "on_each_pair's_order": {"agree": 5, "disagree": 0, "too_close_to_tell": 5}, "mean_difference": -0.28, "mean_absolute_difference_as_percent_of_the_mean_size": 0.4, "mean_absolute_difference_in_changes_between_members_as_percent_of_their_mean_size": 30.8}, "LDA against r²SCAN+rVV10": {"on_each_member's_sign": {"agree": 5, "disagree": 0}, "on_each_pair's_order": {"agree": 5, "disagree": 0, "too_close_to_tell": 5}, "mean_difference": -0.24, "mean_absolute_difference_as_percent_of_the_mean_size": 0.4, "mean_absolute_difference_in_changes_between_members_as_percent_of_their_mean_size": 34.6}}}]}